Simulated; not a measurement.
{"formula": "BaCoF4", "space_group": "Cmc2_1", "property": "the electronic and static permittivities, Born charges and optical vibrations at Γ", "method": {"name": "the dielectric response, starting from the crystal as relaxed in LDA", "program": "our DFT code", "as_run": ["Our DFT code calculated the response to a field and the vibrations at Γ by perturbation theory in LDA, for the relaxed crystal, in its magnetic order and averaged over that order's domains."], "in_general": "Perturbation theory gives the electronic permittivity and, except in most magnets, the Born charges. Where it can't take the ground state's functional, another stands in. Harmonic vibrations give the ions' part. Against measurements, r²SCAN's electronic permittivity was typically 5% off (HSE06's 2%), at worst 31% high or 66% low, and the top frequency 3%. Across 120 crystals, r²SCAN's static permittivity was typically 4% off below 20, and 21% above. Our DFT code gives the electrons' response and force constants. A repeat uses VASP. Our own scripts take slopes where runs give only forces or Berry phases, impose symmetry and sum rules, find the modes, and apply Gonze and Lee's formulas.", "caveats": ["In our tests r²SCAN's ε∞ was 7% above measurement in GaAs, but 29% in Cu₂O, whose band edge has d states.", "The ground state's runs didn't search the filling of the open d or f shell, so a state of lower energy, perhaps with a gap, may have been missed."]}, "notes": ["Our DFT code calculated the response to a field and the vibrations at Γ by perturbation theory in LDA, for the relaxed crystal, in its magnetic order and averaged over that order's domains."], "caution": "Some of these results are doubtful; see the notes after them.", "values": {"electronic_permittivity": null, "static_permittivity": null, "refractive_index": null, "birefringence": null, "lowest_optical_vibration_at_Γ_in_cm⁻¹": null, "highest_vibration_at_Γ_without_the_longitudinal_shift_in_cm⁻¹": null, "highest_vibration_at_Γ_with_the_longitudinal_shift_in_cm⁻¹": null}, "structure": {"cell": {"a": 4.142, "b": 14.037, "c": 5.61}, "sites": [["Ba", "4a", 0, 0.1431, 0], ["Co", "4a", 0, 0.4095, 0.0337], ["F", "4a", 0, 0.0823, 0.5317], ["F", "4a", 0, 0.2995, 0.2462], ["F", "4a", 0, 0.3256, 0.7602], ["F", "4a", 0, 0.4785, 0.3358]], "relaxed_in": "LDA", "starting_structure": "a measured one from the Crystallography Open Database"}, "notes_on_the_results": {"notes": ["This tool's values are printed only as calculated, and are too unsure to count as results. In LDA the gap is only 0.06 eV, under our limit of 0.1 eV, below which the response to a field may not be converged.", "Electronic permittivity ε∞, with the ions held: 15.57 along a, 13.32 along b and 24.23 along c, with a mean of 17.71. Well below the gap and above the vibrations, the mean gives a refractive index of 4.208, and the birefringence is 1.272. In LDA, whose gaps are usually too narrow, the least direct gap is only 0.07 eV, so the index and the figures that follow from it may be too large. In our tests r²SCAN's ε∞ was 7% above measurement in GaAs, but 29% in Cu₂O, whose band edge has d states.", "Born charges in e, as means over directions: Ba +2.84 (principal values +2.55, +2.90 and +3.07), Co +2.08 (principal values +1.84, +2.02 and +2.37), F1 −1.19 (principal values −1.86, −1.04 and −0.67), F2 −1.46 (principal values −1.97, −1.34 and −1.07), F3 −1.45 (principal values −2.09, −1.19 and −1.08), F4 −0.81 (principal values −1.11, −0.80 and −0.51). For a shift and a field along c they are +2.93, +2.36, −0.98, −1.43, −1.77 and −1.10.", "Static permittivity, with the ions free and the cell held: 20.7 along a, 26.3 along b and 31.2 along c, with a mean of 26.1. Of the 8.36 that the ions add to the mean, 3.03 comes from the vibration at 59 cm⁻¹ (kinetic energy 60% Ba, 29% F and 10% Co) and 0.84 from that at 240 cm⁻¹ (70% F and 27% Co). The polar vibrations' mean frequency, weighted by what each adds and taken over inverse squares, is 85 cm⁻¹.", "Optical vibrations at Γ, without the longitudinal shift, run from 59 to 519 cm⁻¹, and number 33. The lowest one's kinetic energy is 60% Ba, 29% F and 10% Co, and the highest one's 86% F and 14% Co. With the field that a long polar wave brings, the highest frequency in any direction is 520 cm⁻¹."], "on_the_method": {"caveats": ["This tool's values are printed only as calculated, and are too unsure to count as results.", "In LDA, whose gaps are usually too narrow, the least direct gap is only 0.07 eV, so the index and the figures that follow from it may be too large."]}}, "run_times": {"this_calculation": ["Our DFT code, LDA DFPT Γ-point phonons, permittivity and Born charges with their ground state (24 atoms, 150 k-points, 640-point k-mesh for the field's response in a reduced basis, spin-polarised): 1.8 h on 32 vCPUs (AMD EPYC)."]}}